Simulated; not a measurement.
{"formula": "SnGeTe2", "space_group": "Pnma", "property": "surface energy and band edges", "of": {"face": "(1 0 1)", "termination": "Ge, with Te at 0.21 Å beneath it as cut"}, "method": {"name": "r²SCAN+rVV10 on a slab", "program": "dft"}, "notes": ["The cut parts a slightly buckled plane of atoms, and a face that ends in the whole plane can have very different values.", "The cut breaks 4.6 Sn–Te (2.99 Å) bonds per nm², for the two new faces together.", "The slab is bare and stoichiometric. A learned potential (PET-OMat) chose its cut and starting positions, from which r²SCAN+rVV10 relaxed it, with its middle held.", "The values leave out spin–orbit coupling."], "caution": "Some of these results are doubtful; see the notes after them.", "structure": {"cell": {"a": 6.444, "b": 4.175, "c": 19.996}, "sites": [["Sn", "4c", 0.156, 0.25, 0.057], ["Ge", "4c", 0.3279, 0.25, 0.8365], ["Te", "4c", 0.1172, 0.25, 0.4266], ["Te", "4c", 0.3943, 0.25, 0.6592]], "relaxed_in": "r²SCAN+rVV10", "starting_structure": "a calculated one from the Alexandria database", "slab": {"atoms": 32, "thickness_A": 12.3, "surface_cell": {"a": 4.18, "b": 21.01, "gamma": 90.0}}}, "values": {"surface_energy_J_per_m2": null, "ionisation_energy_eV": null, "electron_affinity_eV": null}, "ground_state": {"method": "r²SCAN+rVV10", "program": "dft", "energy_above_hull_meV_per_atom": 109, "magnetic_order": "none"}, "notes_on_the_results": {"notes": ["More than 3.5 Å below the face, neighbouring atoms move 0.8 Å against each other as the slab relaxes, so it may no longer be a piece of this crystal. So its figures are unreliable, and none is given as a value.", "The remaining notes are on the crystal's structure and ground state.", "Another structure of this formula, one from Alexandria in space group R-3m, lies 73 meV per atom below the crystal.", "In r²SCAN+rVV10, a gap as narrow as this crystal's is often half the real one, or less."], "on_the_method": {"known_error": "None applies, since it gives no value."}}, "run_times": {"this_property": ["The learned potential PET-OMat, first guess at the structure, which DFT may not use (16 atoms): 9 s on 4 vCPUs (Intel Xeon).", "The learned potential PET-OMat, screening and relaxations of candidate slabs, 3 runs (at most 128 atoms): from 51 s (1 face) to 9.3 min (15 faces) on 16 vCPUs, summing to 12 min.", "r²SCAN+rVV10 relaxation in a fixed cell, 9 runs (cell with vacuum): from 21 s (16 atoms, 24 k-points, 5 steps) to 2.2 min (48 atoms, 12 k-points, 9 steps) on 16 vCPUs, summing to 10 min.", "r²SCAN+rVV10 single point, 4 runs (cell with vacuum): from 20 s (16 atoms, 12 k-points) to 43 s (32 atoms, 4 k-points) on 4 vCPUs (AMD EPYC), summing to 1.9 min.", "r²SCAN+rVV10 single point, 12 runs: from 12 s (16 atoms, 70 k-points) to 54 s (48 atoms, 14 k-points, cell with vacuum) on 16 vCPUs, summing to 4.9 min.", "r²SCAN+rVV10 single point with band energies, 4 runs (cell with vacuum): from 37 s (32 atoms, 35 k-points, bands at 26 k-points) to 2.2 min (48 atoms, 14 k-points, bands at 15 k-points) on 16 vCPUs (AMD EPYC), summing to 4.6 min.", "r²SCAN+rVV10 single point with band energies, 2 runs (16 atoms, bands at 1 k-point): 18 s (30 k-points) and 24 s (50 k-points) on 4 vCPUs (AMD EPYC).", "HSE06 single point with band energies, 3 runs (16 atoms, 30 k-points): from 42 s (bands at 4 k-points) to 50 s (bands at 15 k-points) on 32 vCPUs (AMD EPYC), summing to 2.3 min.", "HSE06 single point, 4 runs (cell with vacuum): from 27 s (16 atoms, 12 k-points) to 1.7 min (32 atoms, 4 k-points) on 16 vCPUs (AMD EPYC), summing to 4.2 min.", "Together these used 11 vCPU-hours.", "These runs were for 5 cuts of its faces together."]}}